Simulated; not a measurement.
{"material": "amorphous Si₄₆C₃₀H₂₄ at 1.806 g/cm³", "family": "covalent amorphous films", "design": {"base": "Si", "second": "C", "second_percent": 30, "third": "H", "third_percent": 24, "fourth": null, "fourth_percent": 0, "packing": 77}, "nominal_atomic_percent": {"C": 30.0, "H": 24.0, "Si": 46.0}, "method": "One cell of this glass, which learned potentials quenched from the melt and DFT then relaxed. One cell's values scatter about the glass's. Springs hindered gas molecules from forming while it was hot, and where there is Si they also hinder any O from bonding to C or H. The density is an input. So fast a quench leaves far more dangling bonds than a real film has, and the composition may really crystallise or unmix. VASP then calculated the cells in r²SCAN+rVV10 at one k-point, without spin. A cell counts as relaxed if no force is over 0.15 eV/Å. A learned potential proposes how the ions follow a strain or a field, and directions in which it slides are pinned. That can leave one cell's modulus a fifth too high. The moduli are Voigt's averages, an upper bound. Neighbours are counted within 0.4 Å of the sum of their covalent radii but not across four-membered rings, and their means are over the atoms other than hydrogen. The mean bond length averages each kind of bond's median, and leaves out bonds to hydrogen. The formation energy is from the elements' crystals and molecules, whose runs had their own cutoff and k-meshes, with no correction. The electrons' responses are plain r²SCAN's. The spectrum is of independent electrons on a finer mesh, with the empty bands raised by HSE06's shift. The index is at 633 nm, from ε∞ in a finite field, with that spectrum's dispersion. A defect's absorption can pull a cell's index below √ε∞.", "check_against_measurements": {"summary": "Against measurements on deposited films, at their measured densities, this method's mean error, and its root-mean-square error in a change, were: Young's modulus 15% high and 31% (9 cases, and 4 with no value); index 31% high and 76% (10 cases, and 7 with no value); dielectric constant κ 4% low and 23% (13 cases, and 1 with no value). Over amorphous materials of all sorts, they were 1% high and 2% for 50 bond lengths, and 1% high and 13% for 53 coordination numbers. The index did no better than predicting no change. No formation energy or thermal conductivity was compared.", "properties": {"Young's modulus": {"bar": "missed, with an error in a change of 31%, against a bar of 22% and 143% for predicting no change", "least_change_taken_as_resolved": "37%"}, "dielectric constant κ": {"bar": "missed, with an error in a change of 23%, against a bar of 15% and 40% for predicting no change", "least_change_taken_as_resolved": "27%"}, "mean bond length": {"bar": "missed, with an error in a change of 2.7% among films, against a bar of 2% and 22% for predicting no change", "least_change_taken_as_resolved": "4%"}, "mean coordination number": {"bar": "missed, with an error in a change of 13% (15% among films), against a bar of 10% and 69% for predicting no change", "least_change_taken_as_resolved": "17%"}}, "failed": {"refractive index": "an error in a change of 76%, against a bar of 3.5% and 18% for predicting no change"}}, "caution": "Some of these results are doubtful; see the notes after them.", "atoms_in_the_cell": {"C": 35, "H": 28, "Si": 54}, "density_g_per_cm3": 1.806, "youngs_modulus_gpa": 78.108, "mean_coordination": 3.955, "mean_bond_length_angstrom": 1.977, "formation_energy_ev_per_atom": 0.153, "pressure_gpa": -2.099, "bulk_modulus_gpa": 39.256, "shear_modulus_gpa": 33.426, "hse06_gap_between_levels_at_gamma_ev": 0.627, "failures": ["It gave no response to a field. Its gap in r²SCAN is under 0.25 eV, which is too narrow for a finite field."], "structure_from_the_learned_potential": {"cubic_cell_side_angstrom": 12.18, "positions_angstrom": {"C": [[3.543, 1.511, 6.295], [10.301, 7.352, 9.233], [10.431, 3.037, 8.655], [9.314, 0.608, 4.292], [9.85, 5.199, 4.037], [2.462, 4.554, 5.514], [11.326, 0.097, 9.068], [7.78, 10.45, 5.726], [9.212, 2.78, 5.868], [0.456, 9.163, 9.268], [0.232, 5.215, 8.487], [11.34, 2.579, 3.669], [9.631, 1.141, 1.386], [9.704, 10.306, 10.029], [7.563, 11.599, 0.176], [12.048, 7.459, 6.544], [1.381, 11.245, 7.146], [8.848, 1.07, 10.62], [8.083, 8.371, 8.055], [4.958, 3.474, 4.702], [8.969, 0.343, 7.548], [2.748, 11.045, 4.396], [9.41, 10.374, 2.676], [10.581, 9.914, 7.18], [12.155, 0.009, 3.099], [7.584, 3.09, 3.094], [11.683, 0.592, 6.121], [11.982, 9.719, 4.587], [6.642, 0.99, 5.33], [1.913, 1.879, 3.925], [1.203, 2.165, 8.317], [9.542, 5.541, 7.067], [9.26, 7.928, 5.237], [11.828, 4.141, 6.054], [7.205, 5.911, 4.638]], "H": [[4.046, 11.084, 6.77], [6.699, 10.955, 0.333], [7.766, 8.844, 1.043], [7.242, 11.153, 9.767], [3.562, 1.126, 9.025], [6.003, 1.512, 11.154], [3.686, 3.395, 8.286], [8.915, 3.696, 0.797], [5.568, 4.7, 2.337], [2.613, 4.96, 9.762], [4.584, 9.68, 2.755], [5.579, 9.516, 8.574], [4.999, 2.459, 2.069], [1.98, 8.712, 3.149], [6.276, 11.764, 7.686], [4.598, 6.118, 3.945], [9.704, 7.709, 1.928], [11.927, 9.733, 1.851], [1.93, 8.009, 11.403], [7.995, 5.566, 1.952], [2.569, 0.019, 1.809], [3.133, 9.834, 8.843], [5.916, 0.773, 2.615], [5.857, 2.714, 7.246], [7.932, 5.894, 9.249], [8.153, 8.194, 10.875], [7.797, 3.669, 8.091], [5.541, 7.2, 7.96]], "Si": [[4.563, 10.465, 4.028], [6.196, 12.105, 3.795], [11.911, 10.837, 6.116], [2.933, 11.841, 6.13], [11.52, 6.037, 9.987], [0.229, 1.321, 4.548], [1.149, 7.628, 10.189], [7.322, 1.296, 11.788], [11.431, 6.152, 3.601], [9.718, 1.363, 8.993], [8.614, 8.67, 2.253], [5.281, 5.388, 5.051], [1.858, 9.689, 8.088], [5.701, 3.372, 2.998], [11.623, 10.524, 10.189], [3.181, 5.899, 6.485], [1.794, 7.945, 6.351], [1.69, 9.413, 4.436], [0.817, 3.233, 2.875], [9.135, 3.756, 7.464], [5.334, 2.127, 5.984], [0.413, 0.575, 7.776], [10.271, 1.558, 11.79], [8.144, 4.919, 3.276], [11.39, 10.494, 3.01], [1.994, 5.884, 8.749], [12.154, 3.467, 7.825], [8.059, 2.008, 4.593], [8.838, 6.64, 8.333], [8.393, 11.217, 4.065], [8.949, 6.095, 5.427], [11.073, 3.562, 10.446], [3.09, 2.902, 5.013], [3.042, 2.095, 8.009], [10.51, 3.665, 4.864], [0.857, 4.715, 4.74], [7.572, 7.803, 4.224], [11.477, 5.73, 6.962], [8.931, 9.191, 6.545], [8.275, 2.505, 1.423], [1.139, 2.493, 10.27], [12.114, 0.5, 10.848], [1.911, 0.16, 3.133], [9.986, 11.156, 8.348], [11.148, 8.053, 4.961], [6.234, 8.494, 7.716], [9.014, 8.625, 9.745], [6.217, 9.31, 5.458], [9.899, 1.035, 6.041], [8.771, 11.693, 1.517], [11.388, 8.421, 8.056], [7.35, 12.011, 6.699], [10.617, 1.111, 2.947], [8.385, 11.437, 10.67]]}}, "structure_relaxed_by_dft": {"cubic_cell_side_angstrom": 12.18, "positions_angstrom": {"C": [[3.518, 1.516, 6.228], [10.294, 7.353, 9.26], [10.423, 3.031, 8.667], [9.317, 0.6, 4.285], [9.854, 5.211, 4.065], [2.483, 4.586, 5.481], [11.322, 0.106, 9.057], [7.793, 10.443, 5.728], [9.198, 2.775, 5.887], [0.456, 9.164, 9.262], [0.222, 5.215, 8.522], [11.321, 2.57, 3.689], [9.615, 1.138, 1.396], [9.722, 10.315, 10.044], [7.535, 11.622, 0.175], [12.046, 7.457, 6.542], [1.376, 11.236, 7.139], [8.851, 1.075, 10.619], [8.09, 8.393, 8.073], [4.985, 3.481, 4.72], [8.96, 0.335, 7.544], [2.743, 11.049, 4.376], [9.403, 10.369, 2.666], [10.58, 9.913, 7.179], [12.155, 12.18, 3.073], [7.588, 3.09, 3.104], [11.682, 0.584, 6.115], [11.968, 9.709, 4.586], [6.638, 0.971, 5.305], [1.912, 1.903, 3.846], [1.216, 2.167, 8.314], [9.52, 5.551, 7.099], [9.253, 7.93, 5.239], [11.796, 4.154, 6.101], [7.194, 5.915, 4.655]], "H": [[4.038, 11.094, 6.761], [6.673, 10.967, 0.31], [7.724, 8.855, 1.047], [7.253, 11.137, 9.771], [3.618, 1.128, 8.923], [6.018, 1.519, 11.127], [3.696, 3.427, 8.213], [8.945, 3.695, 0.812], [5.555, 4.679, 2.32], [2.585, 4.995, 9.833], [4.58, 9.664, 2.748], [5.592, 9.553, 8.603], [5.007, 2.408, 2.115], [1.956, 8.718, 3.134], [6.255, 11.764, 7.667], [4.59, 6.135, 3.952], [9.68, 7.718, 1.869], [11.905, 9.71, 1.835], [1.926, 8.01, 11.393], [7.98, 5.545, 1.958], [2.584, 12.161, 1.772], [3.151, 9.807, 8.819], [6.033, 0.768, 2.565], [5.854, 2.631, 7.26], [7.904, 5.922, 9.283], [8.128, 8.218, 10.885], [7.77, 3.679, 8.101], [5.536, 7.24, 7.962]], "Si": [[4.558, 10.465, 4.007], [6.221, 12.086, 3.76], [11.91, 10.826, 6.12], [2.92, 11.849, 6.113], [11.531, 6.038, 10.023], [0.225, 1.271, 4.534], [1.158, 7.616, 10.182], [7.33, 1.308, 11.786], [11.497, 6.114, 3.51], [9.709, 1.36, 8.982], [8.588, 8.663, 2.245], [5.27, 5.406, 5.061], [1.869, 9.679, 8.075], [5.698, 3.367, 3.015], [11.645, 10.549, 10.175], [3.18, 5.884, 6.538], [1.808, 7.936, 6.347], [1.683, 9.404, 4.43], [0.761, 3.288, 3.055], [9.12, 3.764, 7.481], [5.329, 2.107, 5.965], [0.42, 0.58, 7.767], [10.29, 1.548, 11.797], [8.152, 4.929, 3.301], [11.393, 10.478, 3.005], [2.021, 5.861, 8.747], [12.14, 3.466, 7.836], [8.059, 2.007, 4.595], [8.822, 6.65, 8.363], [8.397, 11.201, 4.075], [8.943, 6.101, 5.452], [11.129, 3.543, 10.453], [3.107, 2.954, 4.97], [3.051, 2.118, 7.953], [10.494, 3.675, 4.888], [0.853, 4.752, 4.829], [7.578, 7.798, 4.234], [11.462, 5.739, 7.006], [8.939, 9.183, 6.55], [8.27, 2.522, 1.435], [1.222, 2.471, 10.303], [12.138, 0.504, 10.827], [1.92, 0.152, 3.093], [9.992, 11.154, 8.349], [11.15, 8.014, 4.925], [6.238, 8.531, 7.738], [9.011, 8.637, 9.763], [6.212, 9.31, 5.46], [9.9, 1.038, 6.033], [8.771, 11.68, 1.496], [11.379, 8.425, 8.052], [7.34, 12.01, 6.687], [10.61, 1.099, 2.947], [8.399, 11.438, 10.676]]}}, "notes_on_the_results": {"known_limit": "A later test found that the cells of amorphous Si₄₆C₃₀H₂₄ at 1.806 g/cm³ (a packing of 77) have partly unmixed. On average, H is 52% of the atoms in a cell's richer half and 9% in the other, where a random mix would give about 31% and 17%. The means over the cells may therefore depend on their size, and needn't be a uniform film's. "}, "run_times": ["melt and quenches on learned NEPs in LAMMPS, and an anneal on PET-MAD-S 1.6, 6 runs (116 to 117 atoms): 3,105 to 3,529 s each on 4 vCPUs (Intel Xeon).", "r²SCAN+rVV10 relaxation in VASP, 5 runs (116 to 117 atoms): 528 to 1,181 s each on 16 vCPUs (AMD EPYC, Intel Xeon).", "r²SCAN response to a field in VASP, with no result, 2 runs: 77 to 131 s each on 16 vCPUs (AMD EPYC).", "r²SCAN+rVV10 elastic constants in VASP, 5 runs (116 to 117 atoms): 975 to 1,885 s each on 16 vCPUs (AMD EPYC, Intel Xeon).", "HSE06 levels in VASP, 4 runs (116 to 117 atoms): 80 to 166 s each on 16 vCPUs (AMD EPYC, Intel Xeon).", "r²SCAN optical spectrum in VASP, 4 runs (116 to 117 atoms): 387 to 829 s each on 16 vCPUs (AMD EPYC).", "r²SCAN response to a field in VASP, 2 runs (117 atoms): 907 to 1,704 s each on 16 vCPUs (AMD EPYC, Intel Xeon).", "r²SCAN response to a field in VASP (again, by damped steps, as the Born charges had missed their sum rule), 2 runs (117 atoms): 4,834 to 7,374 s each on 16 vCPUs (AMD EPYC, Intel Xeon).", "r²SCAN+rVV10 force constants in VASP, 2 runs (117 atoms): 550 to 868 s each on 16 vCPUs (AMD EPYC, Intel Xeon)."]}